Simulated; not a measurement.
{"film": "amorphous In–Ga oxide (In:Ga = 1:1)", "defect": "an added O₂ molecule", "method": "Plane-wave PAW DFT in our DFT code, at the one k-point (¼, ¼, ¼) and at the film's own fixed lattice. r²SCAN found the structures, with the middle of a smooth cutoff at 330 eV in the searches and then at 540 eV. HSE06, DD-PBE0 and HISS are single points at those structures, at 510 eV. DD-PBE0 has 1/ε∞ = 0.275 of exact exchange, by the film's calculated ε∞, and HISS is a double range-separated hybrid. An even number of electrons was relaxed without spin, and then tested for a lower magnetic state in r²SCAN, but not in the hybrids. \"HSE06, relaxed\" is no single point, but has each structure converged again in HSE06. At each charge DFT relaxed starting structures about the site. Where a first round of those gave a form of the wanted sort, with an even number of electrons, a learned potential proposed more. The lowest form of that sort was taken, which needn't be the lowest in the cell. Where hops were searched, it then settled, step by step, into any lower minimum that it reaches with its charge kept, either over less than 0.2 eV or, if that minimum is no hop away, by a way no higher than its lowest hop. The film wasn't annealed about it. The two added O stay bonded: as a molecule at 0, a superoxide at −1 and a peroxide at −2. Unlike other even forms, the molecule was relaxed with spin, as a triplet, and has to keep at least 1.4 of its spin of 2 on its own atoms. Two separate added O may lie lower, and so may the charge −4, as two oxide ions. The first starts lay within about 3.5 Å of the chosen O, and were followed wherever they relaxed to. No dispersion correction was added, which would lower a molecule's energy in the film. Its turning and rattling are treated as harmonic vibrations, which is crude in a wide void. A formation energy has the Fermi level at the same method's conduction edge, counts O from ½O₂ at rest, and has Kumagai and Oba's correction for a charge's images. A level (q/q′) is the Fermi level at which those charges' lowest forms tie. Unless they say otherwise, levels are counted from the same method's conduction edge in the perfect cell, with its atoms at rest, so a positive one is in the band. The valence edge is that cell's highest filled level, and a level under it means that the holes would rather be in the band. Two charges' forms may lie at different places, and what is calculated from both then includes the energy of that move. A site that has no such form, as one that traps nothing, has no value. Two sites that lead to one form count once. Each quantity is over the sites that have it in all the methods shown, if there are at least four, and a method that lacks over a fifth of its sites isn't shown. Any groups are by the metals about the defect's anion, or for a level or a filling about the O that was taken out.", "film's_making": "The film is modelled by 8 cubic, periodic and stoichiometric cells of 180 atoms, with no surface and no hydrogen of their own. A learned potential cooled each from a melt, at 10 K/ps from 1,900 to 700 K, at no pressure. r²SCAN relaxed the cells to zero pressure, though a cube keeps a shear stress of about 1 GPa, and aged them: it put a vacancy (neutral, and +2) or a proton at each O, or a hydride beside each metal atom, relaxed, undid that and relaxed again, and kept any form that was over 0.04 eV lower with no O–O or metal–metal bond. A wider search can still find lower ones. A sputtered or ALD film isn't made so, and its structure may differ.", "known_errors": {"levels": "At 30 sites of ten such defects in three compositions, r²SCAN's search was repeated with up to twice the starts and other random shakes. Of their 55 forms, 51 kept their energy within 0.05 eV. The other four differed by 0.3 to 0.5 eV (20 to 35% of r²SCAN's mean gap), two each way, so a search can miss a lower form. In cells four times as large, relaxed again in r²SCAN at the lower cutoff and with no new search, 55 formation energies moved by 0.13 eV, and 39 levels by 0.12 (root mean squares; both about 9% of that gap). Those of charged added O, of two holes and of two trapped electrons moved by up to 0.5. At the same structures, 16 r²SCAN levels differed in VASP by 0.04 eV, and 47 formation energies by 0.08 (root mean squares; 3 and 6% of that gap). From each method's conduction edge, 27 two-electron levels of added O, and of N, F or Cl in an O's place, lay on average 0.60 eV higher in r²SCAN than in the RPA with G₀W₀'s edge, and 0.42 higher in HSE06 (20 and 14% of G₀W₀'s gap). DD-PBE0's and HISS's differed from the RPA's by 2 and 4% of it (root mean squares)."}, "lab_check": {"levels": "No energy or level of this defect in an amorphous film was compared with a measurement, so those and their trends with composition are unchecked. We found no sound measured energy of a peroxide of In, Ga or Zn. In crystals, the enthalpies of making Li₂O₂, SrO₂ and BaO₂ from their metals' oxides and O₂ were compared with measured ones, at 298 K and with r²SCAN's harmonic modes. HSE06's were too high by 0.29 eV for each added O (a root mean square; 49% of their size), which misses our bar of 0.2 eV, DD-PBE0's by 49%, HISS's by 41% and r²SCAN's by 27%. HSE06's changes between metals were off by 17% of the measured changes, within our bar of 50%. HSE06's gap of amorphous InGaZnO₄ is 21% under measured ones, and DD-PBE0's and HISS's are 8 to 9% over."}, "density_g/cm³": 6.02, "sites": "8 in 8 cells, each an O that was chosen beside its cell's widest void", "of_which_had_their_hops_searched,_and_so_could_settle_lower": 8, "mean_gap_eV": {"r²SCAN": 1.61, "HSE06": 2.66, "DD-PBE0": 3.6, "HISS": 3.63, "HSE06, relaxed": 2.71}, "sites_with_a_form_from_r²SCAN's_search,_by_charge": {"0": 8, "−1": 8, "−2": 8}, "sites_with_both_even_charges,_by_the_stablest_at_the_conduction_edge": {"r²SCAN": {"−2": 7, "−1": 1}, "HSE06": {"−2": 7, "−1": 1}, "DD-PBE0": {"−2": 8}, "HISS": {"−2": 8}, "HSE06, relaxed": {"−2": 6, "−1": 1}}, "the level (0/−2) from the conduction edge, in eV": {"sites": 7, "mean": {"r²SCAN": -0.37, "HSE06": -0.55, "DD-PBE0": -0.95, "HISS": -0.99, "HSE06, relaxed": -0.58}, "standard_deviation": {"r²SCAN": 0.19, "HSE06": 0.23, "DD-PBE0": 0.24, "HISS": 0.29, "HSE06, relaxed": 0.23}, "least": {"r²SCAN": -0.58, "HSE06": -0.79, "DD-PBE0": -1.19, "HISS": -1.27, "HSE06, relaxed": -0.83}, "most": {"r²SCAN": 0.02, "HSE06": -0.1, "DD-PBE0": -0.49, "HISS": -0.44, "HSE06, relaxed": -0.14}}, "the level (0/−1) from the conduction edge, in eV": {"sites": 8, "mean": {"r²SCAN": -0.45, "HSE06": -0.65, "DD-PBE0": -1.06, "HISS": -1.13, "HSE06, relaxed": -0.68}, "standard_deviation": {"r²SCAN": 0.23, "HSE06": 0.27, "DD-PBE0": 0.27, "HISS": 0.27, "HSE06, relaxed": 0.25}, "least": {"r²SCAN": -0.79, "HSE06": -1.01, "DD-PBE0": -1.41, "HISS": -1.45, "HSE06, relaxed": -0.98}, "most": {"r²SCAN": -0.11, "HSE06": -0.27, "DD-PBE0": -0.71, "HISS": -0.81, "HSE06, relaxed": -0.32}}, "the level (−1/−2) from the conduction edge, in eV": {"sites": 7, "mean": {"r²SCAN": -0.27, "HSE06": -0.43, "DD-PBE0": -0.83, "HISS": -0.83, "HSE06, relaxed": -0.47}, "standard_deviation": {"r²SCAN": 0.37, "HSE06": 0.43, "DD-PBE0": 0.44, "HISS": 0.5, "HSE06, relaxed": 0.43}, "least": {"r²SCAN": -0.85, "HSE06": -1.05, "DD-PBE0": -1.44, "HISS": -1.45, "HSE06, relaxed": -1.08}, "most": {"r²SCAN": 0.25, "HSE06": 0.2, "DD-PBE0": -0.18, "HISS": -0.06, "HSE06, relaxed": 0.16}}, "the correlation energy U, which is the second electron's level less the first's, in eV": {"sites": 7, "mean": {"r²SCAN": 0.2, "HSE06": 0.24, "DD-PBE0": 0.25, "HISS": 0.31, "HSE06, relaxed": 0.22}, "standard_deviation": {"r²SCAN": 0.48, "HSE06": 0.56, "DD-PBE0": 0.56, "HISS": 0.57, "HSE06, relaxed": 0.54}, "least": {"r²SCAN": -0.74, "HSE06": -0.77, "DD-PBE0": -0.73, "HISS": -0.52, "HSE06, relaxed": -0.76}, "most": {"r²SCAN": 0.74, "HSE06": 0.8, "DD-PBE0": 0.81, "HISS": 0.9, "HSE06, relaxed": 0.75}}, "the formation energy at charge 0, in eV": {"sites": 8, "mean": {"r²SCAN": 0.75, "HSE06": 1.2, "DD-PBE0": 1.18, "HISS": 1.13, "HSE06, relaxed": 1.18}, "standard_deviation": {"r²SCAN": 0.4, "HSE06": 0.43, "DD-PBE0": 0.43, "HISS": 0.45, "HSE06, relaxed": 0.44}, "least": {"r²SCAN": 0.36, "HSE06": 0.76, "DD-PBE0": 0.74, "HISS": 0.67, "HSE06, relaxed": 0.75}, "most": {"r²SCAN": 1.35, "HSE06": 1.89, "DD-PBE0": 1.89, "HISS": 1.91, "HSE06, relaxed": 1.86}}, "the formation energy at charge −1, in eV": {"sites": 8, "mean": {"r²SCAN": 0.3, "HSE06": 0.55, "DD-PBE0": 0.12, "HISS": 0.0, "HSE06, relaxed": 0.5}, "standard_deviation": {"r²SCAN": 0.36, "HSE06": 0.34, "DD-PBE0": 0.34, "HISS": 0.31, "HSE06, relaxed": 0.34}, "least": {"r²SCAN": -0.39, "HSE06": -0.1, "DD-PBE0": -0.52, "HISS": -0.55, "HSE06, relaxed": -0.15}, "most": {"r²SCAN": 0.71, "HSE06": 0.97, "DD-PBE0": 0.55, "HISS": 0.47, "HSE06, relaxed": 0.93}}, "the formation energy at charge −2, in eV": {"sites": 7, "mean": {"r²SCAN": 0.0, "HSE06": 0.09, "DD-PBE0": -0.73, "HISS": -0.86, "HSE06, relaxed": 0.0}, "standard_deviation": {"r²SCAN": 0.51, "HSE06": 0.54, "DD-PBE0": 0.55, "HISS": 0.62, "HSE06, relaxed": 0.54}, "least": {"r²SCAN": -0.6, "HSE06": -0.56, "DD-PBE0": -1.41, "HISS": -1.61, "HSE06, relaxed": -0.65}, "most": {"r²SCAN": 0.68, "HSE06": 0.81, "DD-PBE0": 0.0, "HISS": -0.01, "HSE06, relaxed": 0.74}}}